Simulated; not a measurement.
{"title": "A matched pair for the selective deposition of HfO₂: HfCp(NMe₂)₃, with nPrCOOH as the inhibitor, on W(110) and on Si₃N₄", "precursor": "HfCp(NMe₂)₃ [(cyclopentadienyl)tris(dimethylamido)hafnium]", "inhibitor": "nPrCOOH [butanoic acid]", "co-reactant": "H₂O [water]", "series": ["Selective deposition: each precursor, after nPrCOOH [butanoic acid], on two surfaces. The first is bare W(110), and the second is amorphous Si₃N₄ with 4.3 NH₂ and 4.3 NH per nm²", "Selective deposition: HfCp(NMe₂)₃ [(cyclopentadienyl)tris(dimethylamido)hafnium], after each inhibitor, on two surfaces. The first is bare W(110), and the second is amorphous Si₃N₄ with 4.3 NH₂ and 4.3 NH per nm²"], "method": "Plane-wave PAW DFT, on periodic slabs. Learned potentials quenched any glass and proposed the poses and paths, and r²SCAN+rVV10 refined the lowest, so it gives the structures, bond lengths and charges. The other functionals' energies are single points on those structures, with hybrids only where the slab has a gap. A lower pose or path may exist, and only a few sorts of first reaction were searched. On a layer those were up to three sorts at what is left of the surface, and one attack on the inhibitor.", "known_errors": "Such calculations failed our test of whether they predict a measured selectivity. A kinetic rule, which we fixed beforehand, turned their energies into a call of growth on one surface, on the other, or with no selectivity. It was right for 22 of 50 published cases (44%), where always saying “no selectivity” is right for 25. Of the 25 selective cases it got 6 and had 3 backwards, and it called 9 of the other 25 selective. Where all the functionals agreed it was right for 19 of 38. On 24 further cases it got 11, as does that same guess. This tests the slabs, the energies and that rule together, and says nothing of any one energy's accuracy. The simpler comparisons of rates that are given here weren't tested themselves, and neither they nor the methods' agreement should be read as a forecast of whether or where a film grows. Each surface is one small, ideal patch, which is taken to stay as it is. A rate is that of the most reactive site that was found, however scarce, so a face with few such sites can seem as reactive as one with many. Steps, grain boundaries, dirt, later reactions, the precursor's decomposition in the gas and the growth of nuclei are left out, so a ratio of first steps' rates isn't a film's selectivity. This method's transition states missed our check against measurements: r²SCAN+rVV10 put 18 of 19, mostly of small molecules on silicon and metals, lower against the gas than experiments do, and was off by 0.38 eV on average (76% of their mean size, or 3.7 decades in a rate at 250 °C), and rev-vdW-DF2 by 0.30 eV (59%). A second check judged r²SCAN+rVV10's mean errors by pass marks that we fixed beforehand. Its measurements are mostly of small molecules, and its desorptions mostly of weakly bound ones, near 200 K. The 55 free-energy barriers to desorption from metals were 22% off, mostly too high, which passes, but is no better than guessing one value for all (rev-vdW-DF2 was 30% off, mostly too low, and misses). Without Au and Ag r²SCAN+rVV10's error is 32%, which would miss. The 31 on bare oxides and graphite were 18% off, which passes (rev-vdW-DF2 was 29% off, and misses). The 20 prefactors of desorption were 1.5 decades off, mostly too high, which only just passes, but is no better than guessing one value for all. The 16 free-energy barriers to a first reaction on metals were 26% off, mostly too low, which misses (rev-vdW-DF2 was 26% off, mostly too low, and misses). The 14 free-energy barriers to a layer's decomposition on metals were 51% off, mostly too high, which misses, and is no better than guessing one value for all (rev-vdW-DF2 was 50% off, and misses). The worst was four times too high, in a perfect layer that left its fragments no free site, and 3 more layers gave no value. The 10 chances that a precursor reacts at a collision were 4.2 decades off, too high in 8, which misses, and is no better than guessing one value for all (rev-vdW-DF2 was 4.0 decades off, too high in 8, and misses). About half of those references are our estimates from the dose that saturates a face, whereas the calculation is for its best site. The 12 chances that H₂ or CH₄ reacts at a collision with a metal were 1.6 decades off, too high in 12, which passes (rev-vdW-DF2 was 1.0 decades off, too high in 10, and passes). The 43 full layers' densities were 27% off, which misses. On metals the outcome was right for 42 of 43 molecules that react on heating, and 18 of 27 that leave whole, which misses. Another 5 of its slowest cases hadn't ended. No rate was checked for a precursor of Mo, Ru or Hf, on a native oxide, or for any precursor on a layer. The Si₃N₄ slab isn't in its lowest form. The values here count from the slab as it was prepared, unless they say otherwise.", "definitions": "Energies are electronic ones, in eV, with no zero-point term. A binding energy, a top and a reaction energy count from the surface and the molecule apart, and are negative where they lie lower. A reaction's top is its highest saddle, or what stands in for one, and its products may lie higher still. Its barrier is that top above the whole molecule's bound state, as it's given. No barrier was searched between that state and the gas or a path's start, so the desorption barrier is taken as the binding's size. A reaction's values are those of the site where its path was followed, and its product may lie lower at another. A table of the fastest reaction's rates takes each method's own fastest at each temperature. But on a layer each reaction's way in from the gas was followed too, and gives the top where it's the harder step. A layer's loss counts from the intact layer, with any co-reactant apart. It's that of one of the better-held molecules, so a weaker one may go sooner, and the last ones later. A method that has no value for it is given r²SCAN+rVV10's in the fates. Those and the uptakes are a freshly dosed layer's, before any co-reactant. A star marks what is bound to the surface, and ·H a molecule or ligand that has taken up a hydrogen.", "rates": {"about": "Rates are by transition-state theory, from each named method's energies on r²SCAN+rVV10's structures, with a value for each temperature. The spread is the range of the methods' logarithms. rev-vdW-DF2 and optB88-vdW are close kin, so their agreement shows little. Gases are ideal, with their translation, rigid rotation, symmetry number and spin. Calculated vibrations are r²SCAN+rVV10's harmonic ones, of the whole molecule and of the surface's light atoms that it engages. A small imaginary one counts as real, and any under 50 cm⁻¹ is raised to that. Estimated vibrations come from a rule of ours, which turns a gas's rigid motions into soft vibrations and is fitted to calculated ones, so their prefactors are only typical ones. On 919 calculated states, most of them outside that fit, it misses the free energy's thermal part by 12% on average (about 13-fold in a rate at 280 °C), and by far more with bulky ligands, so it's shifted to match a like calculated state where there is one. For a bulky precursor that is bonded or reacting on an insulator's layer, that shift instead comes from fits of ours to how tightly its structure is held, made on about 4,000 calculated states. With each face left out in turn, they miss those states' thermal part by 5% on average (about threefold in a rate at 250 °C). They're less sure in the most crowded states, and at a top that is no saddle. On a conductor's layer the same fits are used, and are less sure, since they were made on insulators. They're corrected there by half of their mean miss on the clean face, for that precursor or else for others. Every site is taken to cover 0.2 nm², to match the calculated one, to ignore its neighbours and to trap each molecule that strikes it while it's empty. Desorption follows from that by detailed balance. “At once” marks a constant over kT/h, about 10¹³ s⁻¹, where this theory fails and no spread is given. A reaction's rate is how fast an unreacted site is converted for good, if that were its only reaction. A product can fall back until its by-product leaves, or until a further step uses it up, which is assumed to take a second. Only the time that a site spends unreacted is counted, so a rate can exceed that step's. A layer's group that leaves as a molecule counts as lost only once it's in the gas. An H atom that splits off an arriving molecule on a metal is assumed not to return. The rate includes the wait for a molecule, so it can't exceed the collisions, and methods that all reach that limit may still differ on the barrier. Tunnelling, other conformers and a weakly bound molecule's free gliding are left out, so the spread isn't the whole error. These are single steps on an ideal face, and not rates of growth.", "celsius": [150, 250, 350], "pressures_Pa": {"precursor": 10, "inhibitor": 100, "co-reactant": 100}}, "surfaces": {"W(110)": {"is": "bare W(110)", "work_function_eV": {"r²SCAN+rVV10": 4.99}}, "Si₃N₄": {"is": "amorphous Si₃N₄ with 4.3 NH₂ and 4.3 NH per nm²", "note": "This is one patch of 1.2 nm² of one glass, whose sites differ from each other and from other patches'. Its top has tetrahedra that share an edge, which may be unusually reactive.", "slab's_band_edges_from_the_vacuum_eV": {"r²SCAN+rVV10": {"highest_filled": -4.53, "lowest_empty": -0.76}, "HSE06-D3(BJ)": {"highest_filled": -5.15, "lowest_empty": -0.75}}}}, "precursor_on_the_clean_surfaces": {"W(110)": {"cell": "1.13 nm², 64 atoms before the gas, 3×3 k-points and 510 eV", "doubts": ["Some of these results are doubtful; see the notes after them."], "whole_molecule": {"held_by": "3 bonds between its Hf and the face's W, 7 bonds between its C and the face's W and 2 bonds between its N and the face's W", "shortest_distances_Å": {"its Hf to the face's W": 2.91, "its C to the face's W": 2.22, "its N to the face's W": 2.3}, "its_most_stretched_bond": "Hf–C, by 90%", "bader_charge_of_the_bound_molecule_e": -1.34, "binding_energy_eV": {"r²SCAN+rVV10": -4.46, "rev-vdW-DF2": -3.85, "optB88-vdW": -3.6, "spread": "0.86 eV (19%)"}, "vibrations": "calculated", "desorption": {"log10_prefactor_per_second_at_250_C": 22.3, "log10_rate_constant_per_second": {"r²SCAN+rVV10": [-31.5, -21.2, -14.2], "rev-vdW-DF2": [-24.2, -15.3, -9.3], "optB88-vdW": [-21.2, -12.9, -7.2], "spread": [10.3, 8.3, 7.0]}}}, "fastest_reaction_by_r²SCAN+rVV10_at_250_C": {"equation": "HfCp(NMe₂)₃ → C₁₁H₂₂HfN₃* + H*, by C–H scission", "doubts": ["Its top is the highest structure on the lowest way through all that DFT's search calculated, and may be no true saddle.", "Some of these results are doubtful; see the notes after them."], "sort": "scission of one of its C–H bonds", "lengths_at_its_top_Å": {"C–H, parting": 1.48}, "bader_charge_of_the_gas's_atoms_at_its_end_e": -2.16, "vibrations": "calculated", "log10_prefactor_per_second_at_250_C": 12.9, "notes_on_the_results": {"doubts": ["An approximate top stands in for its transition state, so its rate is rough.", "On its path the molecule comes near its periodic image, so the values include that contact."]}}, "other_reactions": [{"equation": "HfCp(NMe₂)₃ → Hf(C₅H₅)(NMe₂)₂* + NMe₂*", "doubts": ["Some of these results are doubtful; see the notes after them."], "notes_on_the_results": {"doubts": ["On its path the molecule comes near its periodic image, so the values include that contact.", "Its reaction energy is that of a lower form of the product, to which no way was calculated."]}}, {"equation": "HfCp(NMe₂)₃ → Hf(NMe₂)₃* + C₅H₅*", "no_result": "DFT followed it, but its top, its product or its rate was unsound, so its values are left out. As calculated it wasn't clearly faster than those that are given, though it might be."}], "notes_on_the_results": {"doubts": ["The bound molecule comes within 2.2 Å of its periodic image, so its energy includes that contact.", "The bound molecule has a bond far longer than in the gas (Hf–C, by 90%), so it's only loosely called whole. Its binding, and the barriers that count from it, are those of a molecule that has already opened or partly come apart."]}}, "Si₃N₄": {"cell": "1.16 nm², 105 atoms before the gas, 1×1 k-points and 510 eV", "doubts": ["Some of these results are doubtful; see the notes after them."], "whole_molecule": {"held_by": "1 hydrogen bond between its N and the face's H", "shortest_distances_Å": {"its N to the face's H": 2.15}, "bader_charge_of_the_bound_molecule_e": 0.0, "binding_energy_eV": {"r²SCAN+rVV10": -1.09, "rev-vdW-DF2": -0.96, "optB88-vdW": -1.28, "HSE06-D3(BJ)": -1.22, "ωB97M-V": -1.21, "spread": "0.32 eV (29%)"}, "vibrations": "calculated", "desorption": {"log10_prefactor_per_second_at_250_C": 19.2, "log10_rate_constant_per_second": {"r²SCAN+rVV10": [7.5, 9.8, 11.3], "rev-vdW-DF2": [9.1, 11.1, 12.3], "optB88-vdW": [5.3, 8.0, 9.8], "HSE06-D3(BJ)": [6.1, 8.6, 10.3], "ωB97M-V": [6.1, 8.6, 10.3], "spread": [3.8, 3.1, 2.5]}}}, "fastest_reaction_by_r²SCAN+rVV10_at_250_C": {"equation": "N–H* + HfCp(NMe₂)₃ → N–Hf(C₅H₅)(NMe₂)₂* + HNMe₂", "sort": "exchange of its NMe₂ with the face's N–H", "lengths_at_its_top_Å": {"N–H, parting": 1.25, "H–N, forming": 1.35, "Hf–N, forming": 2.56}, "reaction_energy_with_the_by_product_in_the_gas_eV": {"r²SCAN+rVV10": -0.83, "rev-vdW-DF2": -0.72, "optB88-vdW": -0.96, "HSE06-D3(BJ)": -1.06, "ωB97M-V": -1.0, "spread": "0.34 eV (41%)"}, "desorption_barrier_of_the_by_product_eV": {"r²SCAN+rVV10": 0.34, "rev-vdW-DF2": 0.2, "optB88-vdW": 0.33, "HSE06-D3(BJ)": 0.26, "ωB97M-V": 0.4, "spread": "0.20 eV (59%)"}, "vibrations": "calculated", "log10_prefactor_per_second_at_250_C": 11.1}, "other_reactions": [{"equation": "N–H* + HfCp(NMe₂)₃ → N–Hf(NMe₂)₃* + CpH", "doubts": ["Some of these results are doubtful; see the notes after them."], "r²SCAN+rVV10": {"reaction_energy_with_the_by_product_in_the_gas_eV": -0.12}, "notes_on_the_results": {"doubts": ["On its path the molecule comes near its periodic image, so the values include that contact."]}}, {"equation": "HfCp(NMe₂)₃ → HfC₁₁H₂₃N₃*, with new covalent bonds", "no_result": "DFT followed it, but its top, its product or its rate was unsound, so its values are left out. As calculated it wasn't clearly faster than those that are given, though it might be."}], "notes_on_the_results": {"doubts": ["The search for poses also met a reacted state at about -1.5 eV in r²SCAN+rVV10, below the bound molecule and every product on the surface that is given. No path to it is given, so the molecule may be held more firmly than these values and rates suggest."]}}}, "inhibitor_on_the_clean_surfaces": {"W(110)": {"cell": "1.13 nm², 64 atoms before the gas, 3×3 k-points and 540 eV", "doubts": ["Some of these results are doubtful; see the notes after them."], "whole_molecule": {"held_by": "1 bond between its C and the face's W and 3 bonds between its O and the face's W", "shortest_distances_Å": {"its C to the face's W": 2.2, "its O to the face's W": 2.1}, "its_most_stretched_bond": "C–O, by 21%", "bader_charge_of_the_bound_molecule_e": -1.08, "binding_energy_eV": {"r²SCAN+rVV10": -2.26, "rev-vdW-DF2": -1.94, "optB88-vdW": -1.97, "spread": "0.32 eV (14%)"}, "vibrations": "calculated", "desorption": {"log10_prefactor_per_second_at_250_C": 18.9, "log10_rate_constant_per_second": {"r²SCAN+rVV10": [-7.8, -2.7, 0.8], "rev-vdW-DF2": [-3.9, 0.5, 3.4], "optB88-vdW": [-4.4, 0.1, 3.1], "spread": [3.9, 3.2, 2.6]}}}, "fastest_reaction_by_r²SCAN+rVV10_at_250_C": {"equation": "nPrCOOH → C₄H₇O* + O* + H*, in which further bonds part too", "doubts": ["Some of these results are doubtful; see the notes after them."], "sort": "scission of its O–H bond", "lengths_at_its_top_Å": {"O–H, parting": 1.23}, "bader_charge_of_the_gas's_atoms_at_its_end_e": -2.91, "vibrations": "calculated and estimated", "log10_prefactor_per_second_at_250_C": 13.3, "notes_on_the_results": {"doubts": ["Bonds other than its own changed too, and the energies include that.", "Its reaction energy is that of a lower form of the product, to which no way was calculated."]}}, "other_reactions": [{"equation": "nPrCOOH → C₄H₇O₂* + H*, by C–H scission", "doubts": ["Some of these results are doubtful; see the notes after them."], "notes_on_the_results": {"doubts": ["Its reaction energy is that of a lower form of the product, to which no way was calculated."]}}], "notes_on_the_results": {"doubts": ["The bound molecule has a bond far longer than in the gas (C–O, by 21%), so it's only loosely called whole."]}}, "Si₃N₄": {"cell": "1.16 nm², 105 atoms before the gas, 1×1 k-points and 540 eV", "whole_molecule": {"held_by": "1 hydrogen bond between its H and the face's N and 2 hydrogen bonds between its O and the face's H", "shortest_distances_Å": {"its H to the face's N": 1.56, "its O to the face's H": 1.89}, "its_most_stretched_bond": "O–H, by 8%", "bader_charge_of_the_bound_molecule_e": -0.11, "binding_energy_eV": {"r²SCAN+rVV10": -1.13, "rev-vdW-DF2": -1.03, "optB88-vdW": -1.18, "HSE06-D3(BJ)": -1.19, "ωB97M-V": -1.08, "spread": "0.16 eV (14%)"}, "vibrations": "calculated", "desorption": {"log10_prefactor_per_second_at_250_C": 18.2, "log10_rate_constant_per_second": {"r²SCAN+rVV10": [5.6, 8.0, 9.6], "rev-vdW-DF2": [6.8, 9.0, 10.4], "optB88-vdW": [4.9, 7.5, 9.2], "HSE06-D3(BJ)": [4.8, 7.4, 9.1], "ωB97M-V": [6.1, 8.5, 10.0], "spread": [2.0, 1.6, 1.3]}}}, "fastest_reaction_by_r²SCAN+rVV10_at_250_C": {"equation": "NH₂* + nPrCOOH → C₄H₇O₂* + NH₃", "sort": "condensation of its O–H with the face's N–H group", "lengths_at_its_top_Å": {"O–H, parting": 2.08, "H–N, forming": 1.02, "Si–O, forming": 1.74}, "desorption_barrier_of_the_by_product_eV": {"r²SCAN+rVV10": 0.24, "rev-vdW-DF2": 0.18, "optB88-vdW": 0.22, "HSE06-D3(BJ)": 0.23, "ωB97M-V": 0.24, "spread": "0.06 eV (25%)"}, "vibrations": "calculated", "log10_prefactor_per_second_at_250_C": 13.1}, "other_reactions": [{"equation": "nPrCOOH → C₄H₇O₂* + H*, by O–H scission, opening one of the face's Si–N bonds", "notes_on_the_results": {"doubts": ["At 250 °C its product mostly falls back."]}}]}}, "inhibitor_layers": {"W(110)": {"form": "a layer of C₄H₇O and O from nPrCOOH, held by C–W and O–W bonds (nPrCOOH → C₄H₇O* + O* + ½ H₂)", "doubts": ["Some of these results are doubtful; see the notes after them."], "molecules_in_the_cell": 6, "molecules_per_nm2": 4.0, "height_Å": 5.9, "bonds_to_the_face_of_its_largest_fragment": {"C–W": {"for_each_molecule": 3.0, "mean_Å": 2.29}, "O–W": {"for_each_molecule": 2.3, "mean_Å": 2.17}}, "share_of_the_face_hidden_from_above": 0.94, "widest_opening_from_above_Å": 1.8, "widest_opening_with_one_missing_Å": 3.6, "energy_of_adding_the_first_eV": {"r²SCAN+rVV10": -4.24, "rev-vdW-DF2": -3.8, "optB88-vdW": -3.81, "spread": "0.44 eV (10%)"}, "loss_by_heat": {"equation": "C₄H₇O* → C₃H₇* + CO*", "doubts": ["An acid's layer on a metal may also decompose by C–O or C–H scission, which wasn't searched, and so may go far sooner than this.", "Some of these results are doubtful; see the notes after them."], "reaction_energy_eV": {"r²SCAN+rVV10": 1.71, "rev-vdW-DF2": 1.65, "optB88-vdW": 1.65, "spread": "0.06 eV (4%)"}, "vibrations": "calculated and estimated", "log10_rate_of_crossing_its_top_per_molecule_per_second": {"r²SCAN+rVV10": [-8.3, -4.2, -1.5], "rev-vdW-DF2": [-7.4, -3.5, -0.8], "optB88-vdW": [-7.5, -3.6, -0.9], "spread": [0.9, 0.7, 0.7]}, "notes_on_the_results": {"doubts": ["By r²SCAN+rVV10 at 250 °C its product mostly falls back, so its rate of crossing is an upper limit on its decomposing by this path.", "In C₄H₇O* → C₃H₇* + CO* nothing was followed to the gas. Its products lie where the path ended, which may be far above their lowest places. So the molecule may decompose nearly as fast as it crosses that top."]}}, "loss_by_H₂O": {"equation": "C₄H₇O* + H₂O → C₄H₈O + OH*", "doubts": ["Some of these results are doubtful; see the notes after them."], "note": "In r²SCAN+rVV10 its top is crossed far faster than this, and the rate is set by the escape of what leaves.", "reaction_energy_with_the_by_product_adsorbed_eV": {"r²SCAN+rVV10": -1.25, "rev-vdW-DF2": -1.06, "optB88-vdW": -1.11, "spread": "0.19 eV (15%)"}, "reaction_energy_with_the_by_product_in_the_gas_eV": {"r²SCAN+rVV10": 0.81, "rev-vdW-DF2": 0.77, "optB88-vdW": 0.79, "spread": "0.04 eV (5%)"}, "vibrations": "calculated", "log10_rate_per_molecule_per_second": {"r²SCAN+rVV10": [-4.8, -1.0, 0.2], "rev-vdW-DF2": [-2.5, -0.6, 0.5], "optB88-vdW": [-3.0, -0.8, 0.3], "spread": [2.3, 0.4, 0.3]}, "notes_on_the_results": {"doubts": ["The layer is crowded, in that its weakest molecule gains 1.5 eV less than a lone one in r²SCAN+rVV10. Any one molecule's loss can relieve that, so a fast loss may only thin the layer."]}}, "notes_on_the_results": {"doubts": ["A lone molecule's first product reacted further as DFT relaxed it, and the layer is of what it became. In a crowded layer that might not happen."]}}, "Si₃N₄": {"form": "a layer of C₄H₇O₂ from nPrCOOH, held by O–Si bonds, in place of some of the face's NH₂ (nPrCOOH + NH₂* → C₄H₇O₂* + NH₃)", "molecules_in_the_cell": 5, "molecules_per_nm2": 4.3, "height_Å": 4.5, "bonds_to_the_face": {"O–Si": {"for_each_molecule": 1.0, "mean_Å": 1.67}}, "hydrogen_bonds": {"the face's N–H to its O": {"for_each_molecule": 0.6, "mean_Å": 2.08}}, "share_of_the_face_hidden_from_above": 0.94, "widest_opening_from_above_Å": 1.7, "widest_opening_with_one_missing_Å": 3.1, "face's_protons_left_in_the_cell": {"N–H": 5}, "energy_of_adding_the_first_eV": {"r²SCAN+rVV10": -0.9, "rev-vdW-DF2": -0.82, "optB88-vdW": -0.98, "HSE06-D3(BJ)": -0.88, "ωB97M-V": -0.96, "spread": "0.16 eV (18%)"}, "loss_by_heat": {"equation": "C₄H₇O₂* + H* → C₃H₈ + CO₂*", "doubts": ["Some of these results are doubtful; see the notes after them."], "reaction_energy_with_the_by_product_in_the_gas_eV": {"r²SCAN+rVV10": 0.63, "rev-vdW-DF2": 0.49, "optB88-vdW": 0.7, "HSE06-D3(BJ)": 0.58, "ωB97M-V": 0.76, "spread": "0.27 eV (43%)"}, "vibrations": "calculated", "log10_rate_per_molecule_per_second": {"r²SCAN+rVV10": [-28.3, -20.3, -14.9], "rev-vdW-DF2": [-25.9, -18.4, -13.3], "optB88-vdW": [-27.0, -19.3, -14.1], "HSE06-D3(BJ)": [-30.1, -21.8, -16.2], "ωB97M-V": [-33.0, -24.2, -18.1], "spread": [7.1, 5.8, 4.8]}, "notes_on_the_results": {"doubts": ["The layer is crowded, in that its weakest molecule gains 0.3 eV less than a lone one in r²SCAN+rVV10. Any one molecule's loss can relieve that, so a fast loss may only thin the layer."]}}, "loss_by_H₂O": {"equation": "C₄H₇O₂* + H₂O → nPrCOOH + OH*", "doubts": ["Where a top has no imaginary vibration, its softest one is taken as the reaction's.", "Some of these results are doubtful; see the notes after them."], "reaction_energy_with_the_by_product_in_the_gas_eV": {"r²SCAN+rVV10": 0.15, "rev-vdW-DF2": 0.09, "optB88-vdW": 0.34, "HSE06-D3(BJ)": 0.1, "ωB97M-V": 0.3, "spread": "0.25 eV (167%)"}, "vibrations": "calculated", "log10_rate_per_molecule_per_second": {"r²SCAN+rVV10": [-2.4, -1.7, -1.2], "rev-vdW-DF2": [-2.6, -1.9, -1.4], "optB88-vdW": [-2.8, -2.1, -1.5], "HSE06-D3(BJ)": [-3.1, -2.3, -1.8], "ωB97M-V": [-4.0, -3.1, -2.4], "spread": [1.6, 1.4, 1.2]}, "notes_on_the_results": {"doubts": ["Another proposed path, which might be lower, came to nothing in DFT.", "A stretch of its way has no located saddle, and a higher one may lie there.", "Its top has no imaginary vibration among the atoms that were moved, so it's very flat, or needs more of the face to move.", "The layer is crowded, in that its weakest molecule gains 0.3 eV less than a lone one in r²SCAN+rVV10. Any one molecule's loss can relieve that, so a fast loss may only thin the layer."]}}}}, "precursor_on_a_full_layer": {"W(110)": {"cell": "1.48 nm², with 162 atoms in the slab and its layer, 2×2 k-points and a cutoff of 540 eV", "not_searched": ["The clean face's reaction HfCp(NMe₂)₃ → Hf(NMe₂)₃* + C₅H₅* wasn't searched here."], "whole_molecule": {"held_by": "no bond or hydrogen bond, going by distances", "shortest_distances_Å": {"its H to an inhibitor's O": 2.35}, "height_of_its_Hf_above_the_undisturbed_layer's_highest_heavy_atom_Å": 1.1, "bader_charge_of_the_bound_molecule_e": 0.03, "binding_energy_eV": {"r²SCAN+rVV10": -1.04, "rev-vdW-DF2": -0.88, "optB88-vdW": -1.33, "spread": "0.45 eV (43%)"}, "vibrations": "estimated", "desorption": {"log10_prefactor_per_second_at_250_C": 19.1, "log10_rate_constant_per_second": {"r²SCAN+rVV10": [8.1, 10.2, 11.6], "rev-vdW-DF2": [10.0, 11.8, 12.9], "optB88-vdW": [4.6, 7.4, 9.3], "spread": [5.4, 4.4, 3.6]}}}, "fastest_reaction_by_r²SCAN+rVV10_at_250_C": {"equation": "HfCp(NMe₂)₃ → C₁₁H₂₂HfN₃* + H*, by C–H scission", "doubts": ["Some of these results are doubtful; see the notes after them."], "sort": "scission of one of its C–H bonds", "lengths_at_its_top_Å": {"C–H, parting": 1.7}, "reaction_energy_eV": {"r²SCAN+rVV10": -0.42, "rev-vdW-DF2": -0.24, "optB88-vdW": -0.65, "spread": "0.41 eV (98%)"}, "vibrations": "estimated", "log10_prefactor_per_second_at_250_C": 11.3, "notes_on_the_results": {"doubts": ["By r²SCAN+rVV10 at 250 °C its H could return within a second, so its rate holds only if that H is carried off.", "Its product has a HfC₁₁H₂₂N₃ with no bond to the face or the layer. Whether that would stay wasn't calculated."]}}}, "Si₃N₄": {"cell": "1.16 nm², with 155 atoms in the slab and its layer, 1×1 k-points and a cutoff of 540 eV", "not_searched": ["The clean face's reaction HfCp(NMe₂)₃ → HfC₁₁H₂₃N₃*, with new covalent bonds wasn't searched here.", "The clean face's reaction N–H* + HfCp(NMe₂)₃ → N–Hf(NMe₂)₃* + CpH wasn't searched here."], "whole_molecule": {"held_by": "no bond or hydrogen bond, going by distances", "shortest_distances_Å": {"its H to an inhibitor's H": 2.11}, "height_of_its_Hf_above_the_undisturbed_layer's_highest_heavy_atom_Å": 1.7, "bader_charge_of_the_bound_molecule_e": 0.03, "binding_energy_eV": {"r²SCAN+rVV10": -0.88, "rev-vdW-DF2": -0.78, "optB88-vdW": -1.17, "HSE06-D3(BJ)": -0.86, "ωB97M-V": -1.02, "spread": "0.39 eV (44%)"}, "vibrations": "estimated", "desorption": {"log10_prefactor_per_second_at_250_C": 19.1, "log10_rate_constant_per_second": {"r²SCAN+rVV10": [9.9, 11.7, 12.9], "rev-vdW-DF2": [11.2, 12.7, "at once"], "optB88-vdW": [6.6, 9.0, 10.6], "HSE06-D3(BJ)": [10.2, 11.9, 13.1], "ωB97M-V": [8.3, 10.4, 11.8], "spread": [4.6, 3.7, null]}}}}}, "precursor_on_a_layer_with_one_molecule_missing": {"W(110)": {"cell": "1.48 nm², with 149 atoms in the slab and its layer, 2×2 k-points and a cutoff of 540 eV", "not_searched": ["No further reaction was searched, since in the learned potential the precursor reacts freely with the face itself."], "whole_molecule": {"held_by": "bonding of its C to the face's W", "shortest_distances_Å": {"its C to the face's W": 2.25}, "height_of_its_Hf_above_the_undisturbed_layer's_highest_heavy_atom_Å": -1.0, "bader_charge_of_the_bound_molecule_e": -0.65, "binding_energy_eV": {"r²SCAN+rVV10": -1.78, "rev-vdW-DF2": -1.39, "optB88-vdW": -1.57, "spread": "0.39 eV (22%)"}, "vibrations": "estimated", "desorption": {"log10_prefactor_per_second_at_250_C": 21.7, "log10_rate_constant_per_second": {"r²SCAN+rVV10": [-0.2, 4.0, 6.8], "rev-vdW-DF2": [4.5, 7.8, 10.0], "optB88-vdW": [2.3, 6.0, 8.5], "spread": [4.7, 3.8, 3.2]}}}, "fastest_reaction_by_r²SCAN+rVV10_at_250_C": {"equation": "HfCp(NMe₂)₃ → C₁₁H₂₂HfN₃* + H*, by C–H scission", "doubts": ["Some of these results are doubtful; see the notes after them."], "sort": "scission of one of its C–H bonds", "lengths_at_its_top_Å": {"C–H, parting": 1.43}, "reaction_energy_eV": {"r²SCAN+rVV10": -1.64, "rev-vdW-DF2": -1.28, "optB88-vdW": -1.62, "spread": "0.36 eV (22%)"}, "vibrations": "estimated", "log10_prefactor_per_second_at_250_C": 14.4, "notes_on_the_results": {"doubts": ["By r²SCAN+rVV10 at 250 °C its H could return within a second, so its rate holds only if that H is carried off."]}}}}, "run_times": {"about": "Measured hours of all the calculations that this pair draws on, most of which other records share. A card is a GPU.", "programs": ["dft", "dft", "PET-MAD-S 1.6.0", "simple-dftd3 1.7"], "r²SCAN+rVV10": {"core_hours": 1905.47, "card_hours": 0.26}, "rev-vdW-DF2": {"core_hours": 184.42}, "optB88-vdW": {"core_hours": 191.82}, "HSE06-D3(BJ)": {"core_hours": 51.27, "card_hours": 0.13}, "ωB97M-V": {"core_hours": 138.65, "card_hours": 0.2}, "searches, and other runs": {"core_hours": 802.94, "card_hours": 0.26}}}